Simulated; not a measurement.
{"material": "amorphous SiO₂/largely crystalline HfO₂ with an oxide layer of 75% Tc and 25% B", "family": "dipole layers between amorphous silica and largely crystalline hafnia", "design": {"dopant": "B", "codopant": "Tc", "share": 75}, "added_cations_1e14_per_cm2": {"B": 1.81, "Tc": 5.44}, "method": "Learned potentials made this structure. NEP89 quenched the two films, and PET-MAD relaxed them, and then, with every mass set to 25 u, melted the middle of the stack at 5000 K, held it at 3200 K for 4.5 ps, cooled it to 1400 K in 9 ps and then to 100 K, and relaxed it. r²SCAN at 500 eV (PAW, Γ point, dipole correction) then relaxed it for up to 12 steps, towards 0.12 eV/Å. Atoms tagged 0 stayed where the potentials put them, and those tagged 2 moved as one body. The undoped stacks' and crystalline oxides' values were calculated beforehand in the DFT code, with the same PAW files. A threshold shift is the vacuum step of a blank, which is the same stack with a layer of HfO₂, less this stack's. In trials with Tc alone, no chain of bonds joined the silica to the hafnia in 8 of 11 cells. The shift of such a cell is that of two separate faces with the oxide between them, and not of a bonded gate stack.", "check_against_measurements": "This method missed its check: for six elements, differences between mean shifts were 0.32 V off, where 0.25 was allowed and predicting no change gives 0.44. That supports a large change's direction, and not its size. The other quantities are unchecked. No measured shift was compared for B. No measured shift was compared for Tc.", "limits": "There is no silicon channel, gate metal or fixed charge, and the layer was put at the interface by hand. The potentials have no explicit long-range electrostatics. PET-MAD's energies favour large dipoles more than r²SCAN's do, so it probably exaggerates differences between layers. The slab's free faces can set its gap. The melt's height is fixed by an assumed volume for each oxide, which the added thickness mostly repeats.", "note": "This is one small glass. Its step scatters from glass to glass by 0.6 to 1.2 V, depending on the layer, so only the mean of many is a prediction. A state's shares are as the DFT code divides it among the atoms, and another division would give other shares.", "zero_of_the_shifts": "The blank only adds HfO₂ to HfO₂, which should shift nothing, yet its vacuum step lies 0.26 ± 0.05 V from that of the stack with no layer, for an unknown cause. So the zero of these shifts is unsure by about that much, and those from the blank were mostly more negative than the measured ones.", "left_out_of_the_mean_because": "the gap was under 0.2 eV", "r2SCAN": {"vacuum_step_hafnia_less_silica_eV": -1.782, "slab_gap_eV": 0.037, "highest_filled_state_shares": {"Si": 0.05, "O": 0.93, "Hf": 0.0, "Tc": 0.02, "B": 0.0}, "lowest_empty_state_shares": {"Si": 0.02, "O": 0.52, "Hf": 0.01, "Tc": 0.45, "B": 0.0}, "threshold_shift_V": -0.24, "largest_force_left_eV_per_angstrom": 0.075, "dopants": {"B": {"effective_coordination_number": 2.96, "oxygen_bond_angstrom": 1.373, "share_of_its_oxygens_on_Si": 0.17, "share_of_its_oxygens_on_Hf": 0.83}, "Tc": {"effective_coordination_number": 3.98, "oxygen_bond_angstrom": 1.742, "share_of_its_oxygens_on_Si": 0.08, "share_of_its_oxygens_on_Hf": 0.6}}, "Si_O_Si_bridges": 46, "oxygens_on_one_Si": 4, "O_O_bonds": 0}, "structure_from_the_learned_potentials": {"cell_angstrom": [10.5, 10.5, 32.0], "elements": "Si O Si O Si O Si Si O O O Si O Si O O O Si O O O O Si O Si O O O O Si O O O O O O Si Si Si Si Si O O O O O Si O O O O O O O O O Si O O O Si Si O O O Si O Si O O Si Si O O Hf Hf O O Hf O Hf O O O O Hf Hf O Hf O Hf O O Hf O O O O O Hf O Hf O O O O Hf O O O O Hf O O Hf O O Hf Hf O O Hf O Hf Hf O Hf O O O Hf O O O Hf O O O O O O Hf Hf O O Tc Tc O O O O O O O O O O O O O B Tc O Tc O O O O O O O Tc B Tc O O", "tags": "01010000111111011111110110011001001011101000011110000010000101001101001012122112212112211222111221112121111122121111221112221212122122122212122211111111111111111111111111111111", "positions_angstrom": [[3.743, 9.258, 7.5], [4.313, 4.36, 10.601], [0.996, 9.025, 6.659], [3.724, 1.812, 11.075], [5.669, 6.847, 7.666], [3.729, 0.395, 7.714], [1.188, 6.043, 6.34], [9.689, 3.949, 6.108], [7.954, 9.001, 12.799], [2.078, 8.389, 13.499], [6.353, 7.081, 13.463], [8.72, 1.223, 9.588], [1.483, 8.533, 10.903], [0.849, 4.034, 11.519], [6.398, 7.084, 9.092], [7.519, 3.3, 16.679], [2.159, 4.897, 11.909], [4.873, 6.545, 13.358], [0.259, 4.616, 10.14], [8.885, 10.488, 10.635], [4.536, 4.926, 13.272], [7.786, 4.158, 12.475], [3.985, 4.706, 6.461], [8.622, 1.123, 13.034], [2.234, 1.239, 11.125], [5.349, 4.508, 5.535], [6.988, 3.467, 7.369], [8.73, 2.623, 10.432], [2.18, 0.196, 12.361], [10.188, 5.199, 8.774], [9.614, 4.097, 7.735], [10.353, 9.575, 12.69], [8.946, 6.193, 9.058], [3.477, 3.138, 6.699], [8.869, 6.41, 13.452], [4.702, 2.614, 8.781], [3.725, 5.184, 11.834], [7.777, 7.409, 12.756], [4.756, 2.817, 10.371], [4.295, 1.884, 7.396], [7.492, 3.473, 11.052], [2.595, 9.152, 6.351], [4.532, 5.652, 7.711], [8.241, 4.316, 5.403], [0.747, 9.041, 8.27], [1.203, 2.468, 11.305], [8.963, 4.771, 13.398], [1.715, 5.776, 14.597], [7.761, 7.01, 11.211], [8.18, 1.117, 6.364], [0.695, 7.567, 5.992], [9.844, 1.242, 8.374], [0.072, 10.287, 6.171], [0.232, 5.026, 5.522], [1.887, 0.345, 9.808], [2.716, 5.594, 5.936], [6.854, 4.629, 6.217], [5.634, 1.477, 6.584], [7.288, 1.22, 8.775], [6.174, 2.543, 11.076], [9.772, 1.103, 6.722], [8.899, 10.259, 12.308], [5.046, 8.304, 7.164], [3.22, 8.6, 8.894], [7.114, 4.702, 10.056], [7.546, 6.236, 9.848], [6.85, 6.189, 6.727], [1.816, 9.24, 9.485], [0.929, 5.877, 7.95], [10.278, 2.436, 5.924], [1.371, 9.293, 12.345], [7.044, 1.832, 7.279], [9.15, 1.14, 22.912], [2.974, 2.955, 24.584], [8.484, 9.797, 22.458], [1.725, 6.447, 26.171], [5.828, 4.702, 26.595], [0.572, 1.454, 19.504], [4.647, 2.907, 22.041], [0.579, 4.698, 26.597], [1.726, 2.949, 26.171], [4.051, 7.118, 20.635], [8.223, 2.949, 24.585], [3.088, 1.094, 18.759], [5.204, 1.778, 20.139], [9.637, 8.197, 25.067], [6.975, 2.95, 26.171], [8.244, 0.929, 18.316], [3.062, 6.528, 22.392], [0.581, 8.198, 26.591], [4.388, 8.201, 25.066], [5.502, 9.951, 24.781], [4.082, 4.747, 22.779], [2.962, 10.018, 22.449], [10.354, 4.045, 19.05], [0.581, 1.2, 26.594], [8.222, 6.452, 24.584], [8.095, 7.781, 18.834], [8.845, 4.219, 14.88], [3.317, 7.254, 18.734], [3.022, 4.703, 26.543], [8.575, 2.885, 18.456], [0.251, 6.446, 24.781], [4.28, 9.984, 20.935], [6.489, 3.336, 22.224], [7.318, 4.716, 18.682], [0.432, 7.721, 21.103], [4.302, 8.276, 22.913], [0.253, 2.95, 24.781], [2.972, 9.949, 24.583], [9.802, 3.151, 16.793], [9.638, 4.698, 25.068], [2.206, 5.53, 18.638], [1.431, 8.112, 19.404], [8.048, 9.779, 19.29], [9.192, 6.572, 20.63], [8.272, 1.203, 26.542], [1.724, 9.948, 26.168], [5.621, 8.504, 21.242], [9.059, 4.794, 22.902], [2.763, 2.78, 20.831], [9.638, 1.2, 25.067], [5.83, 1.2, 26.596], [6.974, 6.45, 26.17], [8.428, 2.966, 22.307], [3.023, 8.2, 26.541], [8.136, 6.55, 22.475], [3.022, 1.201, 26.536], [9.56, 7.992, 22.875], [8.269, 4.701, 26.539], [4.388, 4.701, 25.068], [3.458, 9.284, 18.456], [8.273, 8.2, 26.543], [8.222, 9.951, 24.586], [1.592, 10.093, 18.802], [5.502, 2.95, 24.782], [2.973, 6.45, 24.584], [5.831, 8.202, 26.594], [7.005, 8.259, 22.764], [0.249, 9.949, 24.781], [8.367, 2.685, 20.418], [4.39, 1.2, 25.065], [6.976, 9.95, 26.172], [5.502, 6.452, 24.78], [6.91, 6.807, 20.707], [2.236, 7.288, 14.98], [4.714, 0.461, 19.066], [2.572, 7.498, 16.696], [0.396, 8.222, 15.415], [1.574, 1.179, 22.709], [0.137, 3.008, 21.628], [1.426, 0.13, 16.525], [0.24, 5.688, 16.748], [4.279, 1.208, 22.95], [9.545, 9.425, 20.706], [1.743, 10.406, 20.79], [4.96, 3.713, 17.318], [7.112, 10.162, 21.116], [10.356, 4.292, 12.744], [10.085, 9.462, 17.932], [8.055, 6.996, 19.907], [10.48, 9.718, 16.215], [1.421, 6.034, 21.493], [1.291, 1.891, 21.094], [6.489, 5.612, 15.952], [4.052, 7.184, 14.627], [5.471, 0.836, 17.634], [5.92, 9.392, 19.189], [5.021, 6.308, 18.105], [1.803, 8.338, 22.455], [4.116, 6.794, 11.896], [6.054, 4.976, 17.444], [8.714, 3.546, 16.033], [0.957, 4.566, 17.779], [1.884, 3.406, 16.998], [9.264, 0.024, 15.418]]}, "structure_after_r2SCAN": {"cell_angstrom": [10.5, 10.5, 32.0], "elements": "Si O Si O Si O Si Si O O O Si O Si O O O Si O O O O Si O Si O O O O Si O O O O O O Si Si Si Si Si O O O O O Si O O O O O O O O O Si O O O Si Si O O O Si O Si O O Si Si O O Hf Hf O O Hf O Hf O O O O Hf Hf O Hf O Hf O O Hf O O O O O Hf O Hf O O O O Hf O O O O Hf O O Hf O O Hf Hf O O Hf O Hf Hf O Hf O O O Hf O O O Hf O O O O O O Hf Hf O O Tc Tc O O O O O O O O O O O O O B Tc O Tc O O O O O O O Tc B Tc O O", "tags": "01010000111111011111110110011001001011101000011110000010000101001101001012122112212112211222111221112121111122121111221112221212122122122212122211111111111111111111111111111111", "positions_angstrom": [[3.743, 9.258, 7.5], [4.312, 4.38, 10.629], [0.996, 9.025, 6.659], [3.678, 1.862, 11.079], [5.669, 6.847, 7.666], [3.729, 0.395, 7.714], [1.188, 6.043, 6.34], [9.689, 3.949, 6.108], [7.976, 8.951, 12.78], [1.882, 8.366, 13.522], [6.266, 7.136, 13.454], [8.715, 1.218, 9.576], [1.413, 8.557, 10.905], [0.79, 3.998, 11.541], [6.398, 7.084, 9.092], [7.284, 3.435, 16.7], [2.123, 4.816, 11.961], [4.799, 6.567, 13.353], [0.255, 4.604, 10.148], [8.864, 10.465, 10.605], [4.503, 4.95, 13.301], [7.722, 4.131, 12.474], [3.985, 4.706, 6.461], [8.398, 1.106, 12.968], [2.213, 1.24, 11.135], [5.349, 4.508, 5.535], [6.988, 3.467, 7.369], [8.724, 2.605, 10.444], [2.214, 0.172, 12.362], [10.188, 5.199, 8.774], [9.614, 4.097, 7.735], [10.323, 9.746, 12.711], [8.946, 6.193, 9.058], [3.477, 3.138, 6.699], [8.767, 6.358, 13.509], [4.702, 2.614, 8.781], [3.671, 5.161, 11.862], [7.727, 7.371, 12.762], [4.734, 2.833, 10.365], [4.295, 1.884, 7.396], [7.468, 3.448, 11.041], [2.595, 9.152, 6.351], [4.532, 5.652, 7.711], [8.241, 4.316, 5.403], [0.747, 9.041, 8.27], [1.132, 2.423, 11.348], [8.882, 4.717, 13.428], [1.635, 5.815, 14.645], [7.724, 6.936, 11.234], [8.18, 1.117, 6.364], [0.695, 7.567, 5.992], [9.844, 1.242, 8.374], [0.072, 10.287, 6.171], [0.232, 5.026, 5.522], [1.886, 0.346, 9.817], [2.716, 5.594, 5.936], [6.854, 4.629, 6.217], [5.634, 1.477, 6.584], [7.288, 1.22, 8.775], [6.145, 2.528, 11.065], [9.772, 1.103, 6.722], [8.82, 10.264, 12.267], [5.046, 8.304, 7.164], [3.22, 8.6, 8.894], [7.112, 4.672, 10.03], [7.538, 6.213, 9.835], [6.85, 6.189, 6.727], [1.812, 9.243, 9.482], [0.929, 5.877, 7.95], [10.278, 2.436, 5.924], [1.302, 9.342, 12.329], [7.044, 1.832, 7.279], [8.922, 1.094, 23.035], [2.752, 2.917, 24.73], [8.244, 9.757, 22.592], [1.503, 6.409, 26.317], [5.606, 4.664, 26.741], [0.371, 1.489, 19.64], [4.433, 2.853, 22.182], [0.356, 4.66, 26.743], [1.503, 2.911, 26.317], [3.813, 7.08, 20.751], [8.001, 2.911, 24.731], [2.846, 1.058, 18.953], [5.008, 1.681, 20.27], [9.415, 8.159, 25.213], [6.753, 2.912, 26.317], [7.932, 0.936, 18.438], [2.836, 6.48, 22.536], [0.359, 8.16, 26.737], [4.165, 8.163, 25.212], [5.28, 9.913, 24.927], [3.878, 4.716, 22.911], [2.72, 9.999, 22.608], [9.967, 4.155, 19.091], [0.358, 1.162, 26.74], [8.0, 6.414, 24.73], [7.842, 7.774, 18.987], [8.752, 4.132, 14.897], [3.046, 7.233, 18.902], [2.799, 4.665, 26.689], [8.235, 2.899, 18.555], [0.029, 6.408, 24.927], [4.001, 9.916, 21.086], [6.279, 3.234, 22.382], [6.738, 4.482, 18.82], [0.208, 7.686, 21.257], [4.081, 8.212, 23.056], [0.031, 2.912, 24.926], [2.75, 9.911, 24.729], [9.534, 3.087, 16.904], [9.416, 4.66, 25.214], [1.864, 5.57, 18.687], [1.178, 8.134, 19.544], [7.817, 9.775, 19.416], [8.941, 6.58, 20.786], [8.05, 1.165, 26.688], [1.502, 9.91, 26.314], [5.374, 8.484, 21.401], [8.822, 4.772, 23.035], [2.552, 2.753, 21.018], [9.416, 1.162, 25.213], [5.608, 1.162, 26.742], [6.752, 6.412, 26.316], [8.229, 2.932, 22.426], [2.8, 8.162, 26.687], [7.892, 6.518, 22.631], [2.8, 1.163, 26.682], [9.334, 7.957, 23.014], [8.047, 4.663, 26.685], [4.165, 4.663, 25.214], [3.222, 9.257, 18.586], [8.051, 8.162, 26.689], [8.0, 9.913, 24.731], [1.358, 10.12, 18.985], [5.279, 2.912, 24.928], [2.75, 6.412, 24.73], [5.608, 8.164, 26.74], [6.766, 8.226, 22.92], [0.027, 9.911, 24.927], [8.171, 2.727, 20.525], [4.168, 1.162, 25.211], [6.754, 9.912, 26.318], [5.279, 6.414, 24.926], [6.655, 6.773, 20.848], [2.17, 7.328, 15.002], [4.499, 0.413, 19.149], [2.378, 7.53, 16.712], [0.211, 8.296, 15.487], [1.381, 1.171, 22.892], [-0.085, 2.996, 21.798], [1.272, 0.126, 16.669], [0.032, 5.6, 16.682], [4.082, 1.157, 23.094], [9.31, 9.424, 20.83], [1.46, 10.402, 20.974], [4.678, 3.907, 16.813], [6.869, 10.106, 21.243], [10.284, 4.277, 12.755], [9.838, 9.49, 18.01], [7.801, 6.999, 20.072], [10.312, 9.769, 16.324], [1.203, 6.004, 21.599], [1.067, 1.874, 21.271], [6.505, 5.899, 16.174], [3.958, 7.201, 14.643], [5.155, 0.868, 17.693], [5.669, 9.4, 19.296], [4.68, 6.265, 18.142], [1.584, 8.296, 22.592], [3.998, 6.794, 11.924], [5.778, 5.017, 17.401], [8.512, 3.549, 16.087], [0.646, 4.546, 17.842], [1.596, 3.31, 17.226], [9.167, 0.133, 15.486]]}, "run_times": ["melt and quench of 2 cells with the learned potential PET-MAD, 64 runs (176 atoms): 3,810 to 7,221 s each on 4 vCPUs (AMD EPYC).", "r²SCAN relaxation, 127 runs (176 atoms): 197 to 989 s each on 16 vCPUs (AMD EPYC, Intel Xeon).", "HSE06 single point, 3 runs (176 atoms): 1,290 to 1,454 s each on 16 vCPUs (AMD EPYC, Intel Xeon)."]}